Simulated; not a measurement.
{"formula": "Pd3Au2Zn2", "space_group": "C2/m", "property": "relaxed structure and formation energy", "method": {"name": "r²SCAN", "program": "dft", "known_error": "On alloys and other crystals with few anions or none in our tests, it missed measured formation enthalpies by 0.05 eV per atom and volumes by 1.5% on average. Its competing phases and elements may have used any of our builds. Put on one zero, their energies agreed within 0.13 meV per atom in nine of ten, but about one magnetic run in fifty ended in another state."}, "notes": ["A learned potential took the relaxation's first steps, and DFT finished it. No distortion of lower symmetry was looked for, except any that an order of spins or orbitals brings, so the crystal may be unstable against one.", "The values with spin–orbit coupling rest on a further run, with no atom moved. All the others leave it out.", "The hull is built from a list of measured and predicted phases of these elements, in the same method. Most of those were relaxed by a learned potential and then loosely by DFT, which in a few left the potential's cell as it was.", "In our tests the cohesive energies of 22 transition metals missed by 0.4 eV per atom on average, and a compound carries its elements' errors in proportion.", "The states at the Fermi level are averaged over about 0.1 eV.", "A label such as Pd1 counts that element's sites, in the structure's order.", "The formation energy is relative to fcc Pd (ferromagnetic in r²SCAN, unlike the real metal; the moments lower that metal by about 10 meV per Pd atom), fcc Au and hcp Zn.", "Our list of phases has no other structure of this formula, so none was compared."], "structure": {"cell": {"a": 8.67, "b": 3.929, "c": 6.441, "beta": 102.64}, "sites": [["Pd", "2a", 0, 0, 0], ["Pd", "4i", 0.137, 0, 0.4296], ["Au", "4i", 0.4077, 0, 0.2622], ["Zn", "4i", 0.3013, 0, 0.8313]], "relaxed_in": "r²SCAN", "before_relaxation": {"source": "a calculated one from the Alexandria database", "space_group": "C2/m", "cell": {"a": 8.749, "b": 3.99, "c": 6.464, "beta": 101.71}, "sites": [["Pd", "2a", 0, 0, 0], ["Pd", "4i", 0.1382, 0, 0.4297], ["Au", "4i", 0.4113, 0, 0.2654], ["Zn", "4i", 0.298, 0, 0.8345]]}}, "values": {"formation_energy_eV_per_atom": -0.341, "energy_above_hull_meV_per_atom": 63, "cohesive_energy_eV_per_atom": 3.5, "band_gap_eV": 0.0, "states_at_fermi_level_per_eV_per_atom": 0.35, "unenhanced_sommerfeld_coefficient_mJ_per_K2_per_mol_of_atoms": 0.83, "density_g_per_cm3": 13.09, "volume_Å3_per_atom": 15.29, "magnetic_order": "none", "formation_energy_with_spin_orbit_eV_per_atom": -0.345, "band_gap_with_spin_orbit_eV": 0.0, "states_at_fermi_level_with_spin_orbit_per_eV_per_atom": 0.36, "dimensions_of_bonding": 3, "is_polar": false, "nearest_neighbours_Å": {"Au–Zn": 2.65, "Pd–Zn": 2.67}, "neighbours": {"Pd1": "6 Zn (4 at 2.68 and 2 at 3.04 Å), 2 Pd at 2.76 Å and 4 Au at 2.82 Å [cuboctahedron]", "Pd2": "3 Zn (1 at 2.67 and 2 at 2.71 Å), 4 Pd (1 at 2.72, 1 at 2.76 and 2 at 2.78 Å) and 5 Au (1 at 2.79, 2 at 2.84 and 2 at 2.88 Å) [cuboctahedron]", "Au": "4 Zn (2 at 2.65, 1 at 2.72 and 1 at 2.73 Å), 7 Pd at 2.79 to 2.88 Å and 1 Au at 3.13 Å", "Zn": "4 Au (2 at 2.65, 1 at 2.72 and 1 at 2.73 Å), 6 Pd (5 at 2.67 to 2.71 and 1 at 3.04 Å) and 2 Zn at 3.20 Å"}, "lowest_mixture_of_other_formulas": [{"formula": "Pd2Au2Zn", "space_group": "I4/mmm", "share_of_atoms": 0.556, "formation_energy_eV_per_atom": -0.325, "structure_is_by_analogy": true}, {"formula": "Pd6AuZn5", "space_group": "Immm", "share_of_atoms": 0.381, "formation_energy_eV_per_atom": -0.536, "structure_is_from": "Alexandria"}, {"formula": "PdAu2Zn", "space_group": "P4/mmm", "share_of_atoms": 0.064, "formation_energy_eV_per_atom": -0.312, "structure_is_from": "Alexandria"}], "energy_above_that_mixture_meV_per_atom": 63}, "notes_on_the_results": {"notes": ["No lower state came from starting with parallel spins."]}, "run_times": {"relaxation_and_ground_state": ["The learned potential PET-MAD, first guess at the structure, which DFT may not use (7 atoms): 14 s on 4 vCPUs (AMD EPYC).", "r²SCAN single point, 5 runs (7 atoms): from 10 s (300 k-points, light settings) to 28 s (810 k-points) on 4 vCPUs, summing to 82 s.", "r²SCAN relaxation, 2 runs (7 atoms): 11 s (400 k-points, 6 steps) and 16 s (810 k-points, 5 steps) on 16 vCPUs (AMD EPYC).", "r²SCAN single point with band energies (7 atoms, 450 k-points, bands at 514 k-points): 12 s on 16 vCPUs (AMD EPYC).", "r²SCAN single point with density of states (7 atoms, 192 k-points, 1,536-point k-mesh for the density of states): 9 s on 16 vCPUs (AMD EPYC).", "r²SCAN+SOC single point with density of states (7 atoms, 192 k-points, 1,536-point k-mesh for the density of states): 34 s on 16 vCPUs (AMD EPYC).", "Together these used 28 vCPU-minutes."]}}